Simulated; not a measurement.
{"material": "amorphous InGaZnO₄", "defect": "As in place of In", "method": "These results are calculated by density functional theory, in the hybrid HSE06 unless a key names another functional. The film is modelled by 6 periodic cells, with no surface, which were chosen from 8 for a low energy and a wide gap. First the learned potential PET-MAD-S 1.6 quenched them from the melt at about 60 K/ps, with springs to keep hot anions from pairing. r²SCAN then aged each by keeping whichever of over 100 local disturbances lowered it, and r²SCAN+rVV10 relaxed it to zero stress. Plain r²SCAN then relaxed its atoms once more. Each site is a random In atom of a cell. The film only relaxes about the defect, and isn't melted or annealed with it, so an impurity that was there during growth may be bonded otherwise. Our plane-wave PAW DFT code relaxed each charge at fixed volume and spin, first in r²SCAN (500 eV) from distorted starts and from the neighbouring charges' structures, and then in HSE06 (450 eV) from the best of those, at the k-point (¼, ¼, ¼), with Γ too for the band edges. Spin–orbit coupling and zero-point motion are left out. Charged cells have Kumagai and Oba's correction, and vertical levels that of Gake et al., both in our own code, with the film's dielectric constants from perturbation theory in r²SCAN, at Γ in one to three of its cells.", "known_error": "In our tests, mostly on vacancies, H and main-group guests in oxides and nitrides, a site's thermodynamic level in HSE06 moved by 0.05 eV in VASP at the same structures (root mean square), by 0.2 in a cell four times as large, and by 0.2 with 60% more starts, which moved a mean of six sites by 0.1. Most hardly moved, and a few by 1 eV or more. Those starts moved HSE06's vertical levels by 0.4 eV, and formation energies in both HSE06 and r²SCAN by 0.2, apart from two sites in Si₃N₄. Where we compared them, HSE06's gaps of such cells lay from about 1.5 eV under measured ones (SiO₂ and AlN) to about 1 over (Nb₂O₅), so whether a level near an edge is in a real film's gap isn't settled.", "check_against_measurements": "In HSE06, eleven vertical levels in amorphous oxides were 0.9 eV from measured absorption, photoemission and detrapping energies (root mean square), which misses our bar of 0.6, though an absorption also has the attraction that these leave out. The error in a change was 1.2 eV, against 2.1 for predicting none. HSE06's thermodynamic levels in two silicate glasses failed against redox potentials in melts: under 80% of pairs were in order, and changes were worse than predicting none. A melt compensates each charge and these cells don't, and the errors follow the defect's charge, by about 1 eV for each unit.", "definitions": "A level is the Fermi level at which two relaxed charges are equal in energy, whatever barrier lies between them. A vertical level keeps the atoms of its first charge, and has no attraction between electron and hole. Each method's edges are its own highest filled and lowest empty levels of the same cell with nothing added. They can be tail states, and they and the film's own traps can lie on the miscoordinated atoms that a fast quench leaves. U is the level at which a charge gains an electron less that at which it loses one. It is given only at sites where every carrier is on or beside the defect, and the spin on the As changes in both steps with no bond between anions made or broken, so its mean needn't be the difference of the mean levels. A carrier counts as spread if under about half of it lies in a sphere of 15 atoms' volume. So small a cell can't hold a shallow, hydrogen-like state. A state with no unpaired electron is spin-restricted. Each method has its own state of each charge, which is the lowest that it found, except that one with a spread carrier has to be 0.7 eV lower to count, and one with a carrier trapped elsewhere 0.5 eV. Charges that weren't tried can be lower, as the film itself can trap further carriers. A bond is any contact within 0.45 Å of the covalent radii's sum that no third atom bridges at over 80°. Formation energies have the Fermi level at the method's own valence edge, and exchange atoms with black As and tetragonal In. They leave out what the glass itself gained, where undoing the defect shows a gain. If the As held all the change, its formal valence would be the charge plus 3. An atom's spin or share is that in its Voronoi cell.", "charges_tried": ["+2", "+1", "0", "−1"], "site": "2 of 6", "place_angstrom": [5.02, 1.25, 7.4], "bonds_of_the_In_that_was_there_in_r2scan": "O at 2.04, O at 2.07, O at 2.17, O at 2.17, O at 2.29 Å", "the_host_cells_atoms_by_number_of_bonds_in_r2scan": {"Ga": {"4": 6, "5": 8, "6": 1}, "In": {"5": 10, "6": 5}, "O": {"3": 24, "4": 36}, "Zn": {"4": 9, "5": 6}}, "structure_before_relaxing_made_from_the_r2scan_host": {"lattice_angstrom": [[10.762, 0.066, 0.097], [0.063, 10.805, 0.177], [0.095, 0.18, 10.939]], "positions_angstrom": {"Ga1": [2.59, 1.94, 9.95], "Ga2": [9.46, 5.18, 1.3], "Ga3": [8.39, 5.13, 3.94], "Ga4": [1.26, 4.55, 8.1], "Ga5": [6.29, 9.72, 11.12], "Ga6": [4.01, 0.73, 1.12], "Ga7": [6.74, 2.55, 2.58], "Ga8": [10.68, 6.8, 5.81], "Ga9": [8.2, 8.57, 4.91], "Ga10": [0.87, 7.82, 10.65], "Ga11": [3.27, 10.95, 4.59], "Ga12": [10.82, 9.31, 8.26], "Ga13": [5.03, 8.96, 6.16], "Ga14": [10.84, 10.17, 5.41], "Ga15": [7.65, 3.0, 7.92], "In16": [9.28, 6.02, 9.02], "In17": [0.11, 2.49, 3.29], "In18": [4.53, 4.32, 8.61], "In19": [1.58, 4.73, 0.12], "In20": [3.79, 6.86, 1.08], "In21": [2.47, 7.81, 7.76], "In22": [6.45, 4.66, 0.59], "In23": [7.12, 6.26, 6.6], "In24": [5.58, 7.35, 9.18], "In25": [9.94, 1.98, 0.24], "In26": [10.5, 1.49, 8.12], "In27": [7.66, 9.73, 8.04], "In28": [9.11, 10.71, 2.88], "In29": [1.54, -0.77, 1.87], "O30": [0.79, 1.58, 9.8], "O31": [6.65, 2.2, 6.33], "O32": [8.01, 4.81, 7.81], "O33": [10.56, 5.55, 7.14], "O34": [3.7, 5.92, 4.23], "O35": [1.93, 3.27, 3.97], "O36": [2.5, 5.78, 7.56], "O37": [8.74, 2.41, 9.47], "O38": [5.19, 3.3, 3.35], "O39": [0.21, 6.23, 1.0], "O40": [3.24, 0.99, 2.78], "O41": [0.17, 4.73, 9.59], "O42": [0.91, 6.65, 4.17], "O43": [9.47, 10.35, 9.03], "O44": [1.7, 10.01, 4.28], "O45": [2.45, 6.85, 10.43], "O46": [6.78, 5.02, 4.88], "O47": [5.78, 6.3, 1.88], "O48": [5.98, 2.78, 8.81], "O49": [10.55, 3.63, 1.44], "O50": [3.52, 1.16, 5.84], "O51": [9.92, 0.97, 4.46], "O52": [4.34, 8.73, 8.19], "O53": [4.11, 3.74, 6.53], "O54": [4.89, 8.53, 10.82], "O55": [5.25, 6.01, 7.52], "O56": [10.02, 9.07, 4.0], "O57": [6.51, 7.97, 5.59], "O58": [0.98, 3.03, 7.03], "O59": [4.65, 9.75, 4.46], "O60": [8.87, 6.41, 2.65], "O61": [7.66, 8.47, 0.38], "O62": [3.41, 2.37, 0.53], "O63": [7.3, 1.08, 3.52], "O64": [8.87, 6.82, 5.34], "O65": [8.54, 0.46, 0.73], "O66": [9.07, 2.29, 6.86], "O67": [7.85, 4.05, 2.41], "O68": [2.81, 10.54, 0.41], "O69": [7.53, 7.61, 8.38], "O70": [5.66, 10.69, 1.51], "O71": [9.84, 4.11, 4.41], "O72": [6.04, 10.35, 6.89], "O73": [6.3, 2.59, 0.79], "O74": [10.92, 0.94, 1.97], "O75": [0.5, 8.24, 6.59], "O76": [1.64, 9.1, 9.21], "O77": [10.29, 7.79, 9.43], "O78": [2.63, 3.78, 9.35], "O79": [3.59, 0.92, 8.82], "O80": [8.37, 5.52, 10.86], "O81": [0.57, 10.71, 7.01], "O82": [2.87, 4.91, 1.76], "O83": [3.44, 7.96, 5.93], "O84": [5.09, 5.59, 10.27], "O85": [6.61, 10.75, 9.64], "O86": [8.71, 9.92, 6.14], "O87": [10.83, 8.96, 1.07], "O88": [7.55, 9.1, 3.23], "O89": [2.63, 8.15, 2.28], "Zn90": [9.31, 9.74, 10.92], "Zn91": [3.38, 3.04, 2.48], "Zn92": [2.5, 2.79, 5.85], "Zn93": [7.36, 7.53, 2.01], "Zn94": [2.01, 5.19, 3.55], "Zn95": [7.1, 1.61, 10.35], "Zn96": [2.75, 7.88, 4.16], "Zn97": [6.07, 10.35, 3.41], "Zn98": [5.56, 3.35, 5.28], "Zn99": [5.35, 5.39, 3.52], "Zn100": [10.04, 3.86, 6.28], "Zn101": [10.63, 7.55, 2.73], "Zn102": [8.13, 1.13, 5.47], "Zn103": [3.49, 9.87, 9.66], "Zn104": [3.84, 5.79, 6.11], "As105": [5.02, 1.25, 7.4]}}, "gap_in_hse06_ev": 2.61, "gap_in_r2scan_ev": 1.39, "levels": [{"charges": "+2/+1", "above_valence_edge_in_hse06_ev": 2.75, "below_conduction_edge_in_hse06_ev": -0.14, "above_valence_edge_in_r2scan_ev": 1.72, "notes_on_hse06": ["Here it lies above the conduction edge, so charge +1 is at best metastable."]}, {"charges": "+1/0", "above_valence_edge_in_hse06_ev": 1.56, "below_conduction_edge_in_hse06_ev": 1.05, "above_valence_edge_in_r2scan_ev": 0.77}, {"charges": "0/−1", "above_valence_edge_in_hse06_ev": null, "below_conduction_edge_in_hse06_ev": null, "notes_on_hse06": ["Here there is no value, as a carrier is spread over the cell at charge −1."]}, {"charges": "+2/0", "above_valence_edge_in_hse06_ev": 2.16, "below_conduction_edge_in_hse06_ev": 0.45, "above_valence_edge_in_r2scan_ev": 1.24}], "vertical_levels": [{"from_charge": "+1", "to_charge": "+2", "above_valence_edge_in_hse06_ev": 0.47, "below_conduction_edge_in_hse06_ev": 2.14}, {"from_charge": "+1", "to_charge": "0", "above_valence_edge_in_hse06_ev": 2.91, "below_conduction_edge_in_hse06_ev": -0.3, "notes_on_hse06": ["Here it lies within the conduction band."]}, {"from_charge": "0", "to_charge": "+1", "above_valence_edge_in_hse06_ev": 0.34, "below_conduction_edge_in_hse06_ev": 2.27}], "u_by_charge_in_hse06_ev": {"+1": -1.19}, "states_in_hse06": [{"charge": "+2", "unpaired_electrons": 0, "lowest_of_the_charges_tried_at_fermi_levels": "below 2.16 eV", "formation_energy_in_r2scan_ev": -0.78, "correction_included_in_hse06_ev": 0.56, "bonds_of_the_added_As": "O at 1.68, O at 1.68, O at 1.69, O at 1.74 Å", "unpaired_electrons_tried_in_either_method": [0], "starts": {"HSE06": 2, "r²SCAN": 12}, "largest_force_ev_per_angstrom": 0.019, "relaxed_positions_of_atoms_that_moved_over_0.15_angstrom": {"Ga3": [8.29, 4.91, 3.82], "Ga6": [4.36, 0.99, 1.01], "Ga7": [6.67, 2.46, 2.68], "Ga11": [3.37, 10.95, 4.44], "Ga14": [11.03, 10.17, 5.39], "Ga15": [7.69, 3.16, 8.29], "In22": [6.37, 4.37, 0.3], "In25": [10.12, 1.91, 0.3], "In29": [1.78, -0.66, 1.7], "O31": [6.0, 2.18, 6.75], "O32": [8.24, 4.83, 7.71], "O33": [10.66, 5.67, 7.13], "O37": [8.82, 2.4, 9.62], "O40": [3.35, 0.96, 2.63], "O47": [5.81, 6.16, 1.8], "O48": [6.2, 3.39, 9.3], "O53": [3.89, 3.81, 6.5], "O58": [0.76, 3.07, 7.03], "O59": [4.75, 9.81, 4.56], "O65": [8.67, 0.43, 0.81], "O66": [8.71, 2.28, 6.95], "O67": [7.77, 3.89, 2.31], "O68": [3.07, 10.81, 0.15], "O70": [5.67, 10.51, 1.54], "O71": [9.69, 3.98, 4.49], "O72": [5.69, 10.46, 7.04], "O73": [6.09, 2.28, 0.93], "O74": [11.07, 0.94, 1.99], "O79": [3.91, 1.14, 8.52], "O84": [4.94, 5.62, 10.29], "O86": [8.44, 10.01, 6.23], "O89": [2.83, 8.28, 2.19], "Zn92": [2.32, 2.88, 5.87], "Zn95": [7.31, 1.44, 10.56], "Zn98": [5.42, 3.47, 5.37], "Zn100": [9.78, 4.01, 6.41], "Zn103": [3.61, 9.73, 9.67], "As105": [4.75, 1.08, 7.07]}}, {"charge": "+1", "unpaired_electrons": 1, "carriers": "on or beside the defect", "formation_energy_in_r2scan_ev": 0.94, "correction_included_in_hse06_ev": 0.16, "bonds_of_the_added_As": "O at 1.72, O at 1.81, O at 1.84, O at 2.01 Å", "atoms_with_most_spin": [{"atom": "As105", "spin": 0.3}, {"atom": "O31", "spin": 0.27, "from_the_added_atom_angstrom": 2.0, "bonds": "Zn at 1.95, As at 2.01, Ga at 2.18, Zn at 2.25 Å"}, {"atom": "O79", "spin": 0.2, "from_the_added_atom_angstrom": 1.8, "bonds": "As at 1.84, Ga at 1.93, Zn at 2.07 Å"}], "unpaired_electrons_tried_in_either_method": [1], "starts": {"HSE06": 1, "r²SCAN": 15}, "largest_force_ev_per_angstrom": 0.044, "relaxed_positions_of_atoms_that_moved_over_0.15_angstrom": {"Ga2": [9.34, 5.07, 1.33], "Ga14": [10.95, 10.28, 5.36], "Ga15": [7.64, 3.09, 8.11], "In18": [4.4, 4.38, 8.52], "In22": [6.34, 4.39, 0.1], "In25": [10.08, 1.89, 0.27], "O31": [6.41, 2.16, 6.57], "O32": [8.21, 4.84, 7.7], "O33": [10.68, 5.65, 7.14], "O40": [3.41, 1.07, 2.76], "O48": [6.16, 3.4, 9.17], "O56": [10.01, 9.15, 4.14], "O57": [6.49, 8.09, 5.75], "O62": [3.56, 2.36, 0.42], "O66": [8.9, 2.33, 6.89], "O67": [8.07, 3.94, 2.5], "O68": [2.86, 10.66, 0.33], "O72": [5.67, 10.51, 7.07], "O73": [6.37, 2.49, 0.88], "O79": [3.66, 0.84, 8.64], "O84": [4.91, 5.68, 10.24], "O86": [8.44, 10.05, 6.21], "O89": [2.76, 8.22, 2.21], "Zn95": [7.3, 1.48, 10.52], "Zn100": [9.9, 3.98, 6.41], "As105": [4.78, 1.19, 7.22]}}, {"charge": "0", "unpaired_electrons": 0, "carriers": "on or beside the defect", "lowest_of_the_charges_tried_at_fermi_levels": "above 2.16 eV", "formation_energy_in_r2scan_ev": 1.71, "bonds_of_the_added_As": "O at 1.76, O at 1.81, O at 1.85 Å", "unpaired_electrons_tried_in_either_method": [0, 2], "starts": {"HSE06": 1, "r²SCAN": 17}, "largest_force_ev_per_angstrom": 0.034, "relaxed_positions_of_atoms_that_moved_over_0.15_angstrom": {"Ga2": [9.34, 5.08, 1.33], "Ga9": [8.17, 8.71, 4.98], "Ga14": [10.92, 10.35, 5.33], "In18": [4.44, 4.36, 8.44], "In22": [6.38, 4.36, -0.02], "In27": [7.52, 9.85, 8.05], "O31": [6.76, 2.36, 6.41], "O32": [8.19, 4.9, 7.7], "O33": [10.71, 5.59, 7.12], "O36": [2.63, 5.74, 7.65], "O39": [0.08, 6.15, 0.97], "O40": [3.47, 1.13, 2.84], "O44": [1.73, 10.13, 4.19], "O48": [6.2, 3.39, 9.1], "O50": [3.37, 1.1, 5.97], "O53": [4.05, 3.87, 6.34], "O56": [9.99, 9.2, 4.13], "O57": [6.48, 8.14, 5.75], "O62": [3.53, 2.32, 0.44], "O64": [8.87, 6.98, 5.4], "O67": [8.1, 3.93, 2.51], "O69": [7.43, 7.75, 8.39], "O71": [9.95, 4.25, 4.46], "O72": [5.58, 10.56, 7.09], "O79": [3.47, 0.7, 8.68], "O84": [4.92, 5.67, 10.21], "O86": [8.42, 10.12, 6.2], "Zn95": [7.26, 1.51, 10.45], "Zn102": [8.14, 1.28, 5.5], "Zn103": [3.41, 9.71, 9.73], "As105": [4.6, 1.2, 7.36]}}, {"charge": "−1", "unpaired_electrons": 1, "carriers": "some spread over the cell", "bonds_of_the_added_As": "O at 1.76, O at 1.81, O at 1.85 Å", "atoms_with_most_spin": [{"atom": "In17", "spin": 0.03, "from_the_added_atom_angstrom": 6.3, "bonds": "O at 2.09, O at 2.12, O at 2.15, O at 2.20, O at 2.20 Å"}], "unpaired_electrons_tried_in_either_method": [1], "starts": {"HSE06": 2, "r²SCAN": 16}, "largest_force_ev_per_angstrom": 0.022, "relaxed_positions_of_atoms_that_moved_over_0.15_angstrom": {"Ga2": [9.34, 5.08, 1.33], "Ga9": [8.16, 8.71, 4.98], "Ga13": [4.89, 8.97, 6.23], "Ga14": [10.91, 10.35, 5.33], "In18": [4.44, 4.35, 8.45], "In22": [6.35, 4.39, 0.03], "In27": [7.52, 9.85, 8.06], "O31": [6.75, 2.37, 6.41], "O32": [8.2, 4.89, 7.67], "O33": [10.72, 5.61, 7.11], "O36": [2.63, 5.74, 7.64], "O40": [3.46, 1.13, 2.84], "O48": [6.2, 3.4, 9.11], "O50": [3.38, 1.11, 5.97], "O52": [4.24, 8.63, 8.13], "O53": [4.05, 3.87, 6.34], "O56": [9.98, 9.2, 4.13], "O57": [6.47, 8.14, 5.75], "O64": [8.86, 6.98, 5.4], "O67": [8.09, 3.94, 2.5], "O69": [7.44, 7.74, 8.39], "O71": [9.94, 4.26, 4.47], "O72": [5.57, 10.56, 7.09], "O79": [3.45, 0.69, 8.67], "O84": [4.9, 5.67, 10.21], "O86": [8.41, 10.12, 6.19], "Zn95": [7.25, 1.53, 10.44], "Zn102": [8.13, 1.28, 5.5], "Zn103": [3.41, 9.71, 9.72], "As105": [4.6, 1.2, 7.36]}}]}